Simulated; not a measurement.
{"formula": "SrBi2O6", "space_group": "P-31m", "property": "the band gap in LAK, TASK, mTASK or HLE17, semilocal stand-ins for a hybrid", "method": {"name": "a meta-GGA made for gaps, starting from the crystal as relaxed in r²SCAN", "program": "VASP 6.6.1", "settings": {"functional": "mTASK"}, "run_in": "mTASK", "in_general": "Each meta-GGA is self-consistent on the ground state's structure and magnetic order, without spin–orbit coupling. In our tests against measured gaps, mean errors for s–p semiconductors and wide-gap insulators were: TASK +0.1 and −0.5 eV, mTASK +0.4 and +0.5, LAK −0.2 and −2.4, HLE17 −0.3 and −1.7, and r²SCAN −0.6 and −2.5. All were low for oxides with empty d shells, and TASK averaged −0.7 in oxides and fluorides. VASP gives the levels, and our own scripts find the band edges. Any check in GPAW calls Libxc through a wrapper of our own for LAK and HLE17, and makes some of its PAW files afresh.", "caveats": ["With Tl, Pb or Bi, mTASK's gaps lay 1.0 eV over the measured ones on average in our six tests, partly for want of spin–orbit coupling."]}, "notes": ["With Tl, Pb or Bi, mTASK's gaps lay 1.0 eV over the measured ones on average in our six tests, partly for want of spin–orbit coupling."], "structure": {"cell": {"a": 5.571, "c": 5.369}, "sites": [["Sr", "1a", 0, 0, 0], ["Bi", "2d", "1/3", "2/3", 0.5], ["O", "6k", 0.3706, 0, 0.2831]], "relaxed_in": "r²SCAN", "starting_structure": "a measured one from the Crystallography Open Database"}, "values": {"band_gap_in_mTASK_in_eV": 2.64, "excess_of_the_least_direct_gap_over_the_band_gap_in_mTASK_in_eV": 0.15}, "notes_on_the_results": {"notes": ["Band gap in mTASK, by VASP, on the structure that r²SCAN gave: 2.64 eV, indirect, from a point near k = (0.33, 0.33, 0.23) to Γ. The least direct gap is 2.79 eV, at Γ. Here k is in the reciprocal axes of the conventional cell.", "Band gap in r²SCAN itself, by our DFT code in the ground state: 1.77 eV, indirect, from a point near k = (0.33, 0.33, 0.24) to Γ."]}, "run_times": {"this_calculation": ["VASP, mTASK ground state and band-edge search (9 atoms, 80 k-points): 2.1 min on 16 vCPUs (Intel Xeon)."]}}